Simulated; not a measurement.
{"formula": "CsBe2(BO3)F2", "space_group": "R32", "property": "infrared spectrum", "method": {"name": "r²SCAN, from the harmonic vibrations at Γ and the Born charges", "program": "dft", "known_error": "In our tests of r²SCAN on 200 measured infrared and Raman lines of 41 crystals, half of the frequencies were within 1.6% and nine in ten within 7%, soft ones worst, but no intensity was compared with a measurement."}, "notes": ["By symmetry, the optical modes are 3A1, seen in Raman spectra alone; 5A2, seen in infrared spectra alone; and 8E, seen in both Raman and infrared spectra.", "Only a few kinds of bond are examined in naming a mode's motion, so it may also stretch others.", "The lines are at their harmonic, transverse frequencies. Stability away from Γ wasn't calculated. Intensities are areas, averaged over directions and for a mole of the formula as it's written. A relative one has the largest as 100, and is null where symmetry forbids the line. Brackets give the direction of the field that is absorbed. Only the main shares of the kinetic energy are given.", "The remaining notes are on the crystal's structure and ground state.", "The gap in r²SCAN is typically 20 to 30% too narrow, by our tests."], "caution": "Some of these results are doubtful; see the notes after them.", "values": {"infrared_active_lines": 13, "strongest_line_cm-1": 738, "its_intensity_km_per_mol": 2066, "total_intensity_km_per_mol": 5665, "highest_polar_longitudinal_frequency_cm-1": 1380, "lines": [{"frequency_cm-1": 70, "symmetry": "E (⊥ c)", "relative_intensity": 0, "raman_active": true, "kinetic_energy": "O 43%, Cs 36%"}, {"frequency_cm-1": 86, "symmetry": "A2 (∥ c)", "relative_intensity": 2, "raman_active": false, "kinetic_energy": "Cs 46%, O 27%"}, {"frequency_cm-1": 132, "symmetry": "E (⊥ c)", "relative_intensity": 3, "raman_active": true, "kinetic_energy": "F 66%, O 23%"}, {"frequency_cm-1": 214, "symmetry": "E (⊥ c)", "relative_intensity": 2, "raman_active": true, "kinetic_energy": "F 91%"}, {"frequency_cm-1": 349, "symmetry": "A1", "relative_intensity": null, "raman_active": true, "kinetic_energy": "F 79%, Be 21%"}, {"frequency_cm-1": 354, "symmetry": "E (⊥ c)", "relative_intensity": 5, "raman_active": true, "kinetic_energy": "O 71%, F 23%"}, {"frequency_cm-1": 404, "symmetry": "A2 (∥ c)", "relative_intensity": 0, "raman_active": false, "kinetic_energy": "O 44%, F 40%"}, {"frequency_cm-1": 589, "symmetry": "A2 (∥ c)", "relative_intensity": 0, "raman_active": false, "kinetic_energy": "O 71%, B 20%"}, {"frequency_cm-1": 654, "symmetry": "E (⊥ c)", "relative_intensity": 3, "raman_active": true, "kinetic_energy": "Be 72%, O 21%"}, {"frequency_cm-1": 722, "symmetry": "A2 (∥ c)", "relative_intensity": 1, "raman_active": false, "kinetic_energy": "B 51%, O 22%"}, {"frequency_cm-1": 738, "symmetry": "E (⊥ c)", "relative_intensity": 100, "raman_active": true, "kinetic_energy": "Be 82%, O 17%"}, {"frequency_cm-1": 786, "symmetry": "E (⊥ c)", "relative_intensity": 12, "raman_active": true, "kinetic_energy": "O 74%, Be 22%"}, {"frequency_cm-1": 849, "symmetry": "A2 (∥ c)", "relative_intensity": 46, "raman_active": false, "kinetic_energy": "Be 66%, O 17%"}, {"frequency_cm-1": 868, "symmetry": "A1", "relative_intensity": null, "raman_active": true, "kinetic_energy": "Be 75%, F 21%"}, {"frequency_cm-1": 984, "symmetry": "A1", "relative_intensity": null, "raman_active": true, "kinetic_energy": "O 96%"}, {"frequency_cm-1": 1297, "symmetry": "E (⊥ c)", "relative_intensity": 99, "raman_active": true, "kinetic_energy": "B 74%, O 25%", "motion": "stretches B–O"}]}, "structure": {"cell": {"a": 4.459, "c": 21.36}, "sites": [["Cs", "3a", 0, 0, 0], ["Be", "6c", 0, 0, 0.1925], ["B", "3b", 0, 0, 0.5], ["O", "9e", 0.3079, 0, 0.5], ["F", "6c", 0, 0, 0.2642]], "relaxed_in": "r²SCAN", "starting_structure": "a measured one from the Crystallography Open Database"}, "ground_state": {"method": "r²SCAN", "program": "dft", "energy_above_hull_meV_per_atom": 0, "magnetic_order": "none"}, "notes_on_the_results": {"notes": ["The second strongest line, at 1297 cm⁻¹, is 99% as strong as the strongest, so a small error could make them change places.", "The Born charges, as means over directions and each element's atoms, are 1.33 for Cs, 1.85 for Be, 2.03 for B, −1.61 for O and −1.12 for F. A line's dipole needn't follow from the mean Born charges, since their principal values run from 0.64 to 2.73 for B and from −2.34 to −0.82 for O."]}, "run_times": {"this_property": ["r²SCAN DFPT Γ-point phonons, permittivity and Born charges with their ground state (9 atoms, 108 k-points, further k-points of its own for the field's response): 13 s on 16 vCPUs (AMD EPYC)."]}}